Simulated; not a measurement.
{"formula": "La6RhCl11", "space_group": "C2/m", "property": "relaxed structure and formation energy", "method": {"name": "r²SCAN+rVV10", "program": "dft"}, "notes": ["A learned potential took the relaxation's first steps, and DFT finished it. No distortion of lower symmetry was looked for, except any that an order of spins or orbitals brings, so the crystal may be unstable against one.", "The hull is built from a list of measured and predicted phases of these elements, in the same method. Most of those were relaxed by a learned potential and then loosely by DFT, which in a few left the potential's cell as it was.", "In our tests the cohesive energies of 22 transition metals missed by 0.4 eV per atom on average, and a compound carries its elements' errors in proportion.", "A label such as La1 counts that element's sites, in the structure's order.", "The formation energy is relative to double hcp La, fcc Rh and Cl₂ molecules.", "Our list of phases has no other structure of this formula, so none was compared."], "caution": "Some of these results are doubtful; see the notes after them.", "structure": {"cell": {"a": 10.44, "b": 12.926, "c": 7.434, "beta": 95.22}, "sites": [["La", "4i", 0.1911, 0, 0.235], ["La", "8j", 0.141, 0.1573, 0.7665], ["Rh", "2a", 0, 0, 0], ["Cl", "2c", 0, 0, 0.5], ["Cl", "4i", 0.311, 0, 0.632], ["Cl", "8j", 0.1224, 0.2188, 0.362], ["Cl", "8j", 0.151, 0.3564, 0.944]], "relaxed_in": "r²SCAN+rVV10", "before_relaxation": {"source": "a guess, made by putting other elements into another crystal's structure, and relaxing or resizing it with learned potentials", "space_group": "C2/m", "cell": {"a": 10.541, "b": 13.01, "c": 7.485, "beta": 95.34}, "sites": [["La", "4i", 0.1894, 0, 0.2331], ["La", "8j", 0.1431, 0.157, 0.7605], ["Rh", "2a", 0, 0, 0], ["Cl", "2c", 0, 0, 0.5], ["Cl", "4i", 0.3089, 0, 0.6249], ["Cl", "8j", 0.1232, 0.2174, 0.3623], ["Cl", "8j", 0.1512, 0.3549, 0.9413]]}}, "values": {"formation_energy_eV_per_atom": -2.488, "energy_above_hull_meV_per_atom": 0, "cohesive_energy_eV_per_atom": 5.02, "band_gap_eV": 0.8, "gap_is_direct": false, "least_direct_gap_eV": 0.87, "density_g_per_cm3": 4.41, "volume_Å3_per_atom": 27.75, "magnetic_order": "none", "dimensions_of_bonding": 3, "is_polar": false, "nearest_neighbours_Å": {"La–Rh": 2.53, "La–Cl": 2.89}, "neighbours": {"La1": "1 Rh at 2.53 Å and 6 Cl at 2.89 to 3.10 Å", "La2": "7 Cl at 2.89 to 3.16 Å and 1 Rh at 3.13 Å", "Rh": "6 La (2 at 2.53 and 4 at 3.13 Å, the nearest two 180° apart) [octahedron, uneven bonds, angles 81 to 99°]", "Cl1": "6 La (2 at 2.93 and 4 at 3.11 Å)", "Cl2": "3 La (2 at 2.93 and 1 at 3.10 Å)", "Cl3": "4 La at 2.94 to 3.16 Å", "Cl4": "3 La (2 at 2.89 and 1 at 2.92 Å)"}, "lowest_mixture_of_other_formulas": [{"formula": "LaCl3", "space_group": "P6_3/m", "share_of_atoms": 0.667, "formation_energy_eV_per_atom": -2.871, "structure_is_from": "the Materials Project"}, {"formula": "La2RhCl", "space_group": "R-3m", "share_of_atoms": 0.222, "formation_energy_eV_per_atom": -1.456, "structure_is_from": "Alexandria"}, {"formula": "LaCl", "space_group": "P6_3/mmc", "share_of_atoms": 0.111, "formation_energy_eV_per_atom": -1.954, "structure_is_by_analogy": true}], "energy_above_that_mixture_meV_per_atom": -34}, "notes_on_the_results": {"notes": ["Through its 6 Cl, La1 shares faces with 2 La, edges with 4 La, and corners with 3 La (La–Cl–La 88 to 180°). Through its 7 Cl, La2 shares faces with 2 La, edges with 5 La, and corners with 4 La. That count leaves out Rh.", "The relaxed crystal is itself among the listed phases, one built by analogy with a form of Pr₆IrCl₁₁.", "No moments survive from a start with parallel spins.", "The band gap is indirect, from the zone-boundary point k = (0, 0, 0.5) to a point near k = (0.46, 0.06, 0.23). The least direct gap lies at a point near k = (0.46, 0.06, −0.43). Here k is in the reciprocal axes of the conventional cell.", "In our tests on compounds of Rh, Ir, Pd, Pt or Au with oxygen or a halogen, so narrow a gap in r²SCAN+rVV10 was typically 45 to 65% narrower than HSE06's, which may itself be too wide."], "on_the_method": {"known_error": "On compounds with a large volume per atom in our tests, it missed measured formation enthalpies by 0.06 eV per atom and volumes by 1.7% on average. Its competing phases and elements may have used any of our builds. Put on one zero, their energies agreed within 0.13 meV per atom in nine of ten, but about one magnetic run in fifty ended in another state."}}, "run_times": {"relaxation_and_ground_state": ["The learned potential PET-MAD, first guess at the structure, which DFT may not use (18 atoms): 11 s on 4 vCPUs (AMD EPYC).", "r²SCAN+rVV10 single point, 3 runs (18 atoms): from 11 s (24 k-points, spin-polarised) to 18 s (80 k-points) on 16 vCPUs (Intel Xeon), summing to 47 s.", "r²SCAN+rVV10 relaxation (18 atoms, 36 k-points, 5 steps): 8 s on 16 vCPUs (AMD EPYC).", "r²SCAN+rVV10 single point with band energies, 2 runs (18 atoms, 48 k-points): 39 s (bands at 102 k-points) and 43 s (bands at 78 k-points) on 16 vCPUs (Intel Xeon).", "Together these used 37 vCPU-minutes."]}}